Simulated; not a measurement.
{"formula": "La3Ni2Rh2As4", "space_group": "P-3m1", "property": "relaxed structure and formation energy", "method": {"name": "r²SCAN", "program": "dft", "known_error": "On compounds other than oxides and halides in our tests, it missed measured formation enthalpies by 0.06 eV per atom and volumes by 1.6% on average. Its competing phases and elements may have used any of our builds. Put on one zero, their energies agreed within 0.13 meV per atom in nine of ten, but about one magnetic run in fifty ended in another state."}, "notes": ["A learned potential took the relaxation's first steps, and DFT finished it. No distortion of lower symmetry was looked for, except any that an order of spins or orbitals brings, so the crystal may be unstable against one.", "The hull is built from a list of measured and predicted phases of these elements, in the same method. Most of those were relaxed by a learned potential and then loosely by DFT, which in a few left the potential's cell as it was.", "In our tests the cohesive energies of 22 transition metals missed by 0.4 eV per atom on average, and a compound carries its elements' errors in proportion.", "The states at the Fermi level are averaged over about 0.1 eV.", "A label such as La1 counts that element's sites, in the structure's order.", "The formation energy is relative to double hcp La, ferromagnetic fcc Ni, fcc Rh and black As (not its usual form).", "Our list of phases has no other structure of this formula, so none was compared."], "structure": {"cell": {"a": 4.126, "c": 15.255}, "sites": [["La", "1a", 0, 0, 0], ["La", "2c", 0, 0, 0.2729], ["Ni", "2d", "1/3", "2/3", 0.1415], ["Rh", "2d", "1/3", "2/3", 0.5605], ["As", "2d", "1/3", "2/3", 0.4007], ["As", "2d", "1/3", "2/3", 0.8651]], "relaxed_in": "r²SCAN", "before_relaxation": {"source": "a calculated one from the Alexandria database", "space_group": "P-3m1", "cell": {"a": 4.156, "c": 15.235}, "sites": [["La", "1a", 0, 0, 0], ["La", "2c", 0, 0, 0.2723], ["Ni", "2d", "1/3", "2/3", 0.1416], ["Rh", "2d", "1/3", "2/3", 0.5613], ["As", "2d", "1/3", "2/3", 0.3993], ["As", "2d", "1/3", "2/3", 0.8659]]}}, "values": {"formation_energy_eV_per_atom": -1.1, "energy_above_hull_meV_per_atom": 59, "cohesive_energy_eV_per_atom": 5.05, "band_gap_eV": 0.0, "states_at_fermi_level_per_eV_per_atom": 0.46, "unenhanced_sommerfeld_coefficient_mJ_per_K2_per_mol_of_atoms": 1.09, "density_g_per_cm3": 7.68, "volume_Å3_per_atom": 20.44, "magnetic_order": "none", "dimensions_of_bonding": 3, "is_polar": false, "nearest_neighbours_Å": {"Ni–As": 2.38, "Rh–As": 2.44, "La–As": 3.08}, "neighbours": {"La1": "6 As at 3.15 Å and 6 Ni at 3.21 Å [LaAs₆ octahedron, angles 82 to 98°]", "La2": "6 As (3 at 3.08 and 3 at 3.18 Å), 3 Ni at 3.11 Å and 3 Rh at 3.48 Å [LaAs₆ octahedron, angles 81 to 97°]", "Ni": "3 As at 2.38 Å and 6 La (3 at 3.11 and 3 at 3.21 Å) [NiAs₃ trigonal plane]", "Rh": "4 As (1 at 2.44 and 3 at 2.45 Å), 3 Rh at 3.01 Å and 3 La at 3.48 Å [RhAs₄ tetrahedron, angles 104 to 114°]", "As1": "4 Rh (1 at 2.44 and 3 at 2.45 Å) and 3 La at 3.08 Å", "As2": "3 Ni at 2.38 Å and 6 La (3 at 3.15 and 3 at 3.18 Å)"}, "lowest_mixture_of_other_formulas": [{"formula": "LaAs", "space_group": "Fm-3m", "share_of_atoms": 0.364, "formation_energy_eV_per_atom": -1.838, "structure_is_from": "the Materials Project"}, {"formula": "LaRh3As2", "space_group": "C2/m", "share_of_atoms": 0.273, "formation_energy_eV_per_atom": -0.96, "structure_is_from": "Alexandria"}, {"formula": "LaNiRhAs2", "space_group": "P4/nmm", "share_of_atoms": 0.227, "formation_energy_eV_per_atom": -1.009, "structure_is_from": "OQMD"}, {"formula": "Ni", "share_of_atoms": 0.136}], "energy_above_that_mixture_meV_per_atom": 59}, "notes_on_the_results": {"notes": ["Through its 6 As, La1 shares faces with 2 La, edges with 6 La and 6 Ni, and corners with 12 La (La–As–La 136°) and 6 Ni. Through its 6 As, La2 shares a face with 1 La, edges with 6 La, 3 Ni and 3 Rh, and corners with 6 La (La–As–La 136°), 3 Ni and 6 Rh. Through its 3 As, Ni shares edges with 6 La, and corners with 6 La and 6 Ni (Ni–As–Ni 120°). Through its 4 As, Rh shares edges with 3 La and 3 Rh, and corners with 6 La and 6 Rh (Rh–As–Rh 114°).", "No lower state came from starting with parallel or opposed spins."]}, "run_times": {"relaxation_and_ground_state": ["The learned potential PET-OMat, first guess at the structure, which DFT may not use (11 atoms): 9 s on 4 vCPUs (AMD EPYC).", "r²SCAN single point, 9 runs (11 atoms): from 13 s (225 k-points, light settings) to 40 s (225 k-points, spin-polarised, light settings) on 4 vCPUs (AMD EPYC), summing to 3.4 min.", "r²SCAN single point, 3 runs (22 atoms, spin-polarised, light settings): from 19 s (144 k-points) to 35 s (150 k-points) on 16 vCPUs (AMD EPYC), summing to 88 s.", "r²SCAN relaxation (11 atoms, 225 k-points, 5 steps): 12 s on 16 vCPUs (AMD EPYC).", "r²SCAN single point with band energies (11 atoms, 225 k-points, bands at 146 k-points): 20 s on 16 vCPUs (AMD EPYC).", "Together these used 46 vCPU-minutes."]}}